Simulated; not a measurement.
{"material": "WSeTe on WSSe", "family": "stacked monolayers of transition-metal dichalcogenides", "design": {"first": "WSSe", "second": "WSeTe"}, "what": "The band offsets of one monolayer on another. The barrier for an electron is the second sheet's conduction edge less the first's, and for a hole the first's valence edge less the second's. Where a sheet's two faces are of different elements, the one named last faces the other sheet. A polar sheet's free structure may be given either way up. No sheet's stability was tested. Structures are Cartesian, in Å.", "method": "Each free sheet is relaxed in r²SCAN+rVV10 within its structure type, after a rough relaxation in PBEsol. Its band edges against the vacuum are HSE06's, with r²SCAN's shift by spin–orbit coupling. A slightly strained common cell, relaxed in r²SCAN+rVV10, adds the dipole that joining makes. It stands for a twisted or incommensurate stack, on which the spacing and binding depend. The sheets' mixing of states and screening of each other are left out, as are excitons, and an alloy is one ordered cell. All is in VASP, without spin polarisation.", "check_against_measurements": {"summary": "Five measured barriers for electrons, all between dichalcogenides of Mo, W or Pt, were missed by 0.07 eV on average, and the difference between two that share a sheet by 0.13 eV, against 0.29 for predicting no change. Three are differences of excitons' energies that neglect their binding, so are probably too small (Baranowski 2017, Catanzaro 2023, Zhao 2024), one is converted from a valence offset (Li 2021, with Goryca 2019's gaps), and the only one from tunnelling spectra was missed by 0.26 eV (Zhang 2025). No polar sheet, no sheet of Zr, Hf or Pd, and no gap or binding energy was checked.", "properties": {"barrier for electrons": {"bar": "missed, with only five measured junctions and four independent changes, where it asks for six of each (their error in a change was 0.13 eV, against 0.29 for predicting none)", "least_change_taken_as_resolved": "0.3 eV"}}, "failed": {"barrier for holes": "an error in a change of 1.12 eV, against a bar of 0.35 and 1.07 for predicting no change, mostly through three doubtful measurements among nine"}}, "caution": "Some of these results are doubtful; see the notes after them.", "first": {"name": "WSSe", "formula": "WSeS", "structure_type": "trigonal prisms, like MoS₂", "edges_against_the_facing_vacuum_eV": {"r2SCAN": {"valence": -5.272, "conduction": -3.432}, "HSE06": {"valence": -5.459, "conduction": -3.272}, "HSE06_with_spin_orbit_shift": {"valence": -5.229, "conduction": -3.325}}, "edges_in_this_cell's_zone": ["K", "K"], "gap_eV": 1.904, "least_direct_gap_eV": 1.904, "vacuum_rise_from_far_to_facing_side_eV": -0.709, "before_relaxing": {"symbols": ["S", "W", "Se"], "cell": [[3.1702, 0.0, 0.0], [-1.5851, 2.745474, 0.0], [0.0, 0.0, 17.387262]], "positions": [[0.0, 1.830316, 7.0], [0.0, 0.0, 8.583144], [0.0, 1.830316, 10.387262]]}, "relaxed": {"symbols": ["S", "W", "Se"], "cell": [[3.237731, 0.0, 0.0], [-1.618866, 2.803957, 0.0], [0.0, 0.0, 17.230382]], "positions": [[-0.0, 1.869305, 7.0], [-0.0, 0.0, 8.529773], [-0.0, 1.869305, 10.230382]]}}, "second": {"name": "WSeTe", "formula": "WTeSe", "structure_type": "trigonal prisms, like MoS₂", "edges_against_the_facing_vacuum_eV": {"r2SCAN": {"valence": -4.731, "conduction": -3.255}, "HSE06": {"valence": -4.903, "conduction": -3.104}, "HSE06_with_spin_orbit_shift": {"valence": -4.648, "conduction": -3.154}}, "edges_in_this_cell's_zone": ["K", "K"], "gap_eV": 1.493, "least_direct_gap_eV": 1.493, "vacuum_rise_from_far_to_facing_side_eV": -0.772, "before_relaxing": {"symbols": ["Se", "W", "Te"], "cell": [[3.3667, 0.0, 0.0], [-1.68335, 2.915648, 0.0], [0.0, 0.0, 17.626594]], "positions": [[-0.0, 1.943765, 7.0], [0.0, 0.0, 8.681272], [-0.0, 1.943765, 10.626594]]}, "relaxed": {"symbols": ["Se", "W", "Te"], "cell": [[3.420132, 0.0, 0.0], [-1.710066, 2.961921, 0.0], [0.0, 0.0, 17.471381]], "positions": [[-0.0, 1.974614, 7.0], [-0.0, 0.0, 8.614194], [-0.0, 1.974614, 10.471381]]}}, "alignment": "type II, with electrons in WSSe and holes in WSeTe, 1.35 eV apart", "barriers_from_first_into_second_eV": {"electron": 0.138, "hole": -0.549}, "stack": {"principal_strains": [[0.0075, 0.0075], [-0.0073, -0.0073]], "spacing_A": 3.771, "rigid_binding_meV_per_A2": 17.88, "rise_of_second_sheet_by_the_dipole_eV": -0.032, "before_relaxing": {"symbols": ["S", "W", "Se", "S", "W", "Se", "S", "W", "Se", "S", "W", "Se", "S", "W", "Se", "S", "W", "Se", "S", "W", "Se", "S", "W", "Se", "S", "W", "Se", "S", "W", "Se", "S", "W", "Se", "S", "W", "Se", "S", "W", "Se", "Se", "W", "Te", "Se", "W", "Te", "Se", "W", "Te", "Se", "W", "Te", "Se", "W", "Te", "Se", "W", "Te", "Se", "W", "Te", "Se", "W", "Te", "Se", "W", "Te", "Se", "W", "Te", "Se", "W", "Te", "Se", "W", "Te"], "cell": [[11.761066, 0.0, 0.0], [-5.880533, 10.185381, 0.0], [0.0, 0.0, 24.130763]], "positions": [[-1.357046, 8.096072, 7.0], [-2.714092, 9.40189, 8.529773], [-1.357046, 8.096072, 10.230382], [1.809395, 7.312581, 7.0], [0.452349, 8.6184, 8.529773], [1.809395, 7.312581, 10.230382], [4.975836, 6.52909, 7.0], [3.61879, 7.834909, 8.529773], [4.975836, 6.52909, 10.230382], [8.142277, 5.745599, 7.0], [6.785231, 7.051418, 8.529773], [8.142277, 5.745599, 10.230382], [-0.452349, 4.962108, 7.0], [-1.809395, 6.267927, 8.529773], [-0.452349, 4.962108, 10.230382], [2.714092, 4.178617, 7.0], [1.357046, 5.484436, 8.529773], [2.714092, 4.178617, 10.230382], [5.880533, 3.395127, 7.0], [4.523487, 4.700945, 8.529773], [5.880533, 3.395127, 10.230382], [9.046974, 2.611636, 7.0], [7.689928, 3.917454, 8.529773], [9.046974, 2.611636, 10.230382], [0.452349, 1.828145, 7.0], [-0.904697, 3.133963, 8.529773], [0.452349, 1.828145, 10.230382], [3.61879, 1.044654, 7.0], [2.261744, 2.350473, 8.529773], [3.61879, 1.044654, 10.230382], [6.785231, 0.261163, 7.0], [5.428185, 1.566982, 8.529773], [6.785231, 0.261163, 10.230382], [4.071139, 9.663054, 7.0], [8.594625, 0.783491, 8.529773], [4.071139, 9.663054, 10.230382], [-4.523487, 8.879563, 7.0], [0.0, 0.0, 8.529773], [-4.523487, 8.879563, 10.230382], [8.150711, 0.17, 17.130763], [9.1308, 1.867564, 15.516569], [8.150711, 0.17, 13.659382], [5.210444, 5.262691, 17.130763], [6.190533, 6.960254, 15.516569], [5.210444, 5.262691, 13.659382], [5.210444, 1.867564, 17.130763], [6.190533, 3.565127, 15.516569], [5.210444, 1.867564, 13.659382], [-0.670089, 8.657818, 17.130763], [6.190533, 0.17, 15.516569], [-0.670089, 8.657818, 13.659382], [2.270178, 6.960254, 17.130763], [3.250267, 8.657818, 15.516569], [2.270178, 6.960254, 13.659382], [2.270178, 3.565127, 17.130763], [3.250267, 5.262691, 15.516569], [2.270178, 3.565127, 13.659382], [2.270178, 0.17, 17.130763], [3.250267, 1.867564, 15.516569], [2.270178, 0.17, 13.659382], [-0.670089, 5.262691, 17.130763], [0.31, 6.960254, 15.516569], [-0.670089, 5.262691, 13.659382], [-0.670089, 1.867564, 17.130763], [0.31, 3.565127, 15.516569], [-0.670089, 1.867564, 13.659382], [5.210445, 8.657818, 17.130763], [0.31, 0.17, 15.516569], [5.210445, 8.657818, 13.659382], [-3.610355, 6.960254, 17.130763], [-2.630266, 8.657818, 15.516569], [-3.610355, 6.960254, 13.659382], [8.150711, 3.565127, 17.130763], [-2.630266, 5.262691, 15.516569], [8.150711, 3.565127, 13.659382]]}, "relaxed": {"symbols": ["S", "W", "Se", "S", "W", "Se", "S", "W", "Se", "S", "W", "Se", "S", "W", "Se", "S", "W", "Se", "S", "W", "Se", "S", "W", "Se", "S", "W", "Se", "S", "W", "Se", "S", "W", "Se", "S", "W", "Se", "S", "W", "Se", "Se", "W", "Te", "Se", "W", "Te", "Se", "W", "Te", "Se", "W", "Te", "Se", "W", "Te", "Se", "W", "Te", "Se", "W", "Te", "Se", "W", "Te", "Se", "W", "Te", "Se", "W", "Te", "Se", "W", "Te", "Se", "W", "Te"], "cell": [[11.761066, 0.0, 0.0], [-5.880533, 10.185381, 0.0], [0.0, 0.0, 24.478561]], "positions": [[-1.357913, 8.096641, 7.001438], [-2.71467, 9.401786, 8.523816], [-1.358979, 8.093974, 10.213714], [1.809923, 7.312788, 7.001221], [0.45059, 8.618019, 8.522163], [1.806234, 7.314207, 10.211653], [4.974893, 6.529148, 7.001312], [3.618229, 7.835557, 8.523185], [4.975692, 6.530366, 10.216006], [8.143023, 5.746032, 7.001573], [6.785253, 7.051349, 8.523689], [8.143201, 5.742497, 10.215987], [-0.452672, 4.961366, 7.001076], [-1.808936, 6.267206, 8.521877], [-0.45088, 4.960768, 10.210443], [2.713325, 4.179216, 7.00121], [1.356801, 5.485525, 8.520968], [2.716064, 4.181803, 10.213032], [5.880522, 3.395185, 7.0], [4.524603, 4.701357, 8.522829], [5.88152, 3.395609, 10.218472], [9.047329, 2.612344, 7.001488], [7.689686, 3.916598, 8.523327], [9.047583, 2.609455, 10.217075], [0.452273, 1.828424, 7.000794], [-0.90414, 3.133121, 8.522622], [0.454681, 1.828607, 10.215274], [3.61922, 1.043852, 7.001524], [2.262416, 2.350751, 8.522845], [3.619418, 1.046211, 10.21735], [6.784985, 0.260164, 7.001816], [5.428148, 1.567982, 8.523527], [6.782398, 0.261076, 10.217718], [4.070762, 9.662653, 7.001023], [8.59411, 0.783173, 8.523599], [4.069424, 9.663702, 10.217165], [-4.523158, 8.879396, 7.001011], [-5e-06, -0.000234, 8.524463], [-4.523532, 8.878976, 10.217367], [8.150559, 0.170173, 17.478167], [9.130814, 1.868316, 15.855101], [8.152021, 0.170801, 13.984938], [5.210069, 5.262936, 17.478202], [6.19076, 6.960002, 15.854502], [5.210445, 5.260048, 13.985476], [5.21046, 1.867568, 17.477996], [6.189726, 3.564668, 15.854714], [5.211278, 1.866849, 13.983958], [-0.669696, 8.657697, 17.478291], [6.19181, 0.170798, 15.854975], [-0.666937, 8.659623, 13.98827], [2.270391, 6.960366, 17.478429], [3.250746, 8.658166, 15.854944], [2.272314, 6.958362, 13.99024], [2.270516, 3.564802, 17.478347], [3.250874, 5.261924, 15.855747], [2.268733, 3.562322, 13.989195], [2.269669, 0.169994, 17.478306], [3.250794, 1.866442, 15.855017], [2.270434, 0.170215, 13.985239], [-0.67051, 5.262906, 17.478561], [0.311023, 6.960919, 15.856493], [-0.671209, 5.264304, 13.99099], [-0.67, 1.867545, 17.478244], [0.308893, 3.564795, 15.855856], [-0.672834, 1.868265, 13.986915], [5.210955, 8.657711, 17.478218], [0.310178, 0.170191, 15.854221], [5.211001, 8.656701, 13.985826], [-3.61044, 6.960514, 17.478233], [-2.63034, 8.658301, 15.854718], [-3.610102, 6.961851, 13.986543], [8.151066, 3.565074, 17.478079], [-2.631061, 5.263734, 15.855614], [8.148849, 3.566295, 13.985254]]}}, "notes_on_the_results": {"warnings": ["One barrier is too near zero for this method to settle the type of alignment."]}, "run_times": ["r²SCAN+rVV10 relaxation of a free sheet in VASP, on 10×10 k-points (3 atoms): 328 s on 16 vCPUs (Intel Xeon).", "r²SCAN and HSE06 bands of a free sheet in VASP, on 18×18 k-points, 2 runs (3 atoms): 241 to 591 s each on 16 vCPUs (AMD EPYC, Intel Xeon).", "r²SCAN bands of a free sheet with spin–orbit coupling in VASP, on 36×36 k-points, 2 runs (3 atoms): 333 to 524 s each on 16 vCPUs (AMD EPYC).", "r²SCAN+rVV10 relaxation of a free sheet in VASP, on 9×9 k-points (3 atoms): 325 s on 16 vCPUs (Intel Xeon).", "r²SCAN+rVV10 search for the stack's spacing in VASP, on 2×2 k-points (75 atoms): 4,622 s on 60 vCPUs (AMD EPYC).", "r²SCAN+rVV10 relaxation of the stack in VASP, on 2×2 k-points (75 atoms): 1,319 s on 60 vCPUs (AMD EPYC).", "r²SCAN+rVV10 energy and dipole of the stack in VASP, on 2×2 k-points (75 atoms): 646 s on 60 vCPUs (AMD EPYC).", "r²SCAN+rVV10 energy and dipole of the stack's lower sheet in VASP, on 2×2 k-points (39 atoms): 268 s on 60 vCPUs (Intel Xeon).", "r²SCAN+rVV10 energy and dipole of the stack's upper sheet in VASP, on 2×2 k-points (36 atoms): 504 s on 60 vCPUs (AMD EPYC)."]}